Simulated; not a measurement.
{"material": "Pm-3m LaMg(100) on Cmcm ZrSi(010)", "family": "joints between two conductors", "design": {"substrate": "ZrSi", "film": "LaMg", "fit": 1}, "method": "One abrupt interface between two stoichiometric slabs in vacuum, at 0 K, with the film strained to the substrate. Indices are on the axes of each space group's standard setting. Each crystal was relaxed beforehand in r²SCAN+rVV10 in VASP. The learned potential PET-MAD ranked its faces and endings, and with D3 chose the arrangement, and but for magnetic metals and some other magnets set the film's thinning and inner displacements and each slab's far face, which DFT holds as they are. r²SCAN+rVV10 in our DFT code (PAW, 480 eV, dipole correction) relaxed up to 6 Å on each side of the interface, and the same atoms of each slab alone, for up to three pairs of endings. The values are those of the pair with the highest work of separation less the cost of its two cuts, which is the potential's less what the bare slabs gain in DFT.", "check_against_measurements": {"summary": "The works were compared with published values for 30 pairs. The 6 pairs of solid elements, whose values rest on estimated surface energies, were 0.27 J/m² off (root mean square), but the 24 of a metal on a carbide, nitride or boride, mostly measured as liquid drops and then raised by 28% (the median by which the solid metals' calculated surface energies exceed their liquids' measured surface tensions), were 1.3 J/m² too high on average, and their differences hardly beat predicting none (1.15 against 1.26 J/m²). The work functions of 41 faces, nearly all of elements, were 0.31 eV off, and 0.11 eV too low on average. Works between other compounds, and the distance, are unchecked. About a fifth of the library was added after this comparison: most of its magnets, ordered alloys and semimetals, every crystal of over 24 atoms, and those with Pr, Nd or a noble gas.", "properties": {"work of separation": {"bar": "missed, with an error in a change of 1.18 J/m², against a bar of 0.45 and 1.44 for predicting no change", "least_change_taken_as_resolved": "1.45 J/m²"}, "contact potential": {"bar": "missed, with an error in a change of 0.41 eV, against a bar of 0.30 and 0.82 for predicting no change", "least_change_taken_as_resolved": "0.45 eV"}}}, "warnings": ["Nothing tests how far the two crystals would react in time, or whether this interface could be grown. Other faces, endings or oxygen contents can give very different values."], "substrate": {"formula": "ZrSi", "space_group": "Cmcm", "lattice_lengths_A": [3.763, 9.933, 3.751], "face": "(010)", "cells_in_the_ending": 1, "outer_planes_before_relaxing": "Si, Zr at 0.7 Å, Zr at 2.7 Å", "on_the_relaxed_bare_face": "each element's outermost atom lies at a depth of 0.0 Å for Si and 0.5 Å for Zr", "bare_work_function_eV": 4.54}, "film": {"formula": "LaMg", "space_group": "Pm-3m", "lattice_lengths_A": [3.963, 3.963, 3.963], "face": "(100)", "cells_in_the_ending": 1, "outer_planes_before_relaxing": "La, Mg at 2.0 Å", "on_the_relaxed_bare_face": "each element's outermost atom lies at a depth of 0.0 Å for La and 1.8 Å for Mg", "note": "The lattice lengths are the unstrained crystal's, and the bare levels the strained film's.", "bare_work_function_eV": 2.51}, "fit": "8 cells of LaMg(100) on 9 of ZrSi(010), with [01-1] along [001], in 127.0 Å² and 156 atoms; the film is strained by +0.7% and +0.4% in the plane and −0.8% along its normal", "values": {"work_of_separation_J_per_m2": 2.18, "shortest_distance_across_A": 2.77, "contact_potential_eV": -2.03}, "standard_errors": {"work_of_separation_J_per_m2": 0.1, "contact_potential_eV": 0.5, "shortest_distance_across_A": 0.11}, "definitions": {"work_of_separation_J_per_m2": "The energy to part the interface into two relaxed slabs, with the film still strained.", "shortest_distance_across_A": "The shortest distance between an atom of the substrate and one of the film.", "contact_potential_eV": "The film's work function less the substrate's, on the bare faces that join.", "standard_errors": "Rough allowances for tied endings, a field in a slab, charge in r²SCAN's bands or a semimetal's gap on the k-mesh. They aren't statistical, and leave out the method's own error."}, "search": ["the learned potential PET-MAD, with D3's dispersion, relaxed 32 placings of 2 pairs of endings, and has a work of separation of 2.22 J/m² for this one", "ZrSi ends, before relaxing and in one cell of its face, in Si, Zr at 0.7 Å, Zr at 2.7 Å", "LaMg ends, before relaxing and in one cell of its face, in La, Mg at 2.0 Å"], "other_endings": ["in the same DFT with LaMg ending in Mg, La at 2.0 Å, which ranks 0.19 J/m² behind: contact potential −1.03 eV and work of separation 1.98 J/m², with a bare work function of 3.51 eV for LaMg and Mg–Si nearest across (its joined cell's furthest atom, of La, moved 0.95 Å; less sure, for a slab that may have changed form)", "another pair of endings ties with the first, in this ranking or in the potential's alone, so its values could have come first"], "bonding": "shortest distance across 2.77 Å (La–Zr, the film's atom first); contacts within 1.17 times their covalent radii and 0.7 Å of both atoms' shortest: La–Zr 7.1 per nm² at 2.77–3.76 Å, La–Si 12.6 per nm² at 2.81–3.60 Å", "structure": {"cell_A": [[11.252, 0.0, 0.0], [0.0, 11.289, 0.0], [0.0, 0.0, 40.32]], "symbols": "Si Zr Zr Si Si Zr Zr Si Si Zr Zr Si Si Zr Zr Si Si Zr Zr Si Si Zr Zr Si Si Zr Zr Si Si Zr Zr Si Si Zr Zr Si Si Zr Zr Si Si Zr Zr Si Si Zr Zr Si Si Zr Zr Si Si Zr Zr Si Si Zr Zr Si Si Zr Zr Si Si Zr Zr Si Si Zr Zr Si Si Zr Zr Si Si Zr Zr Si Si Zr Zr Si Si Zr Zr Si Si Zr Zr Si Si Zr Zr Si Si Zr Zr Si Si Zr Zr Si Si Zr Zr Si Mg La Mg La Mg La Mg La Mg La Mg La Mg La Mg La Mg La Mg La Mg La Mg La Mg La Mg La Mg La Mg La Mg La Mg La Mg La Mg La Mg La Mg La Mg La Mg La", "substrate_atoms": 108, "positions_from_the_learned_potential_A": [[0.94, 11.29, 7.44], [2.81, 1.88, 7.95], [0.94, 11.29, 10.13], [2.81, 1.88, 10.73], [0.94, 1.88, 12.3], [2.81, 0.0, 12.97], [0.94, 1.88, 15.05], [2.81, 0.0, 15.72], [0.94, 0.02, 17.31], [2.82, 1.88, 17.99], [0.94, 0.03, 20.11], [2.92, 1.88, 20.97], [0.94, 3.76, 7.44], [2.81, 5.64, 7.95], [0.94, 3.76, 10.13], [2.81, 5.65, 10.73], [0.94, 5.64, 12.3], [2.81, 3.76, 12.97], [0.94, 5.64, 15.05], [2.81, 3.76, 15.72], [0.94, 3.75, 17.31], [2.82, 5.64, 17.88], [0.94, 3.74, 20.12], [2.75, 5.71, 20.6], [0.94, 7.52, 7.44], [2.81, 9.41, 7.95], [0.94, 7.53, 10.13], [2.81, 9.41, 10.73], [0.94, 9.41, 12.3], [2.81, 7.53, 12.97], [0.94, 9.41, 15.05], [2.81, 7.53, 15.72], [0.94, 7.53, 17.17], [2.82, 9.41, 17.88], [0.94, 7.53, 19.76], [2.75, 9.35, 20.59], [4.69, 11.29, 7.44], [6.56, 1.88, 7.95], [4.69, 11.29, 10.13], [6.56, 1.88, 10.73], [4.69, 1.88, 12.3], [6.56, 0.0, 12.97], [4.69, 1.88, 15.05], [6.56, 0.0, 15.72], [4.68, 11.28, 17.25], [6.56, 1.88, 17.8], [4.69, 11.29, 19.94], [6.57, 1.89, 20.37], [4.69, 3.76, 7.44], [6.56, 5.64, 7.95], [4.69, 3.76, 10.13], [6.56, 5.65, 10.73], [4.69, 5.64, 12.3], [6.56, 3.76, 12.97], [4.69, 5.64, 15.05], [6.56, 3.76, 15.72], [4.68, 3.77, 17.24], [6.56, 5.64, 17.98], [4.68, 3.77, 19.94], [6.56, 5.55, 20.94], [4.69, 7.52, 7.44], [6.56, 9.41, 7.95], [4.69, 7.53, 10.13], [6.56, 9.41, 10.73], [4.69, 9.41, 12.3], [6.56, 7.53, 12.97], [4.69, 9.41, 15.05], [6.56, 7.53, 15.72], [4.7, 7.53, 17.31], [6.56, 9.41, 17.99], [4.71, 7.53, 20.11], [6.56, 9.51, 20.95], [8.44, 11.29, 7.44], [10.31, 1.88, 7.95], [8.44, 11.29, 10.13], [10.31, 1.88, 10.73], [8.44, 1.88, 12.3], [10.31, 0.0, 12.97], [8.44, 1.88, 15.05], [10.31, 0.0, 15.72], [8.44, 11.28, 17.24], [10.31, 1.88, 17.98], [8.44, 0.0, 19.94], [10.22, 1.89, 20.92], [8.44, 3.76, 7.44], [10.31, 5.64, 7.95], [8.44, 3.76, 10.13], [10.31, 5.65, 10.73], [8.44, 5.64, 12.3], [10.31, 3.76, 12.97], [8.44, 5.64, 15.05], [10.31, 3.76, 15.72], [8.44, 3.77, 17.24], [10.31, 5.64, 17.88], [8.44, 3.77, 19.94], [10.38, 5.71, 20.61], [8.44, 7.52, 7.44], [10.31, 9.41, 7.95], [8.44, 7.53, 10.13], [10.31, 9.41, 10.73], [8.44, 9.41, 12.3], [10.31, 7.53, 12.97], [8.44, 9.41, 15.05], [10.31, 7.53, 15.72], [8.42, 7.53, 17.31], [10.31, 9.41, 17.88], [8.42, 7.53, 20.13], [10.38, 9.35, 20.61], [6.51, 4.69, 32.88], [6.5, 7.52, 30.93], [6.51, 4.7, 28.96], [6.51, 7.51, 27.01], [6.52, 4.6, 25.24], [6.5, 7.52, 23.35], [0.88, 4.69, 32.88], [0.88, 7.52, 30.93], [0.88, 4.7, 28.96], [0.88, 7.52, 27.03], [0.88, 4.84, 24.98], [0.9, 7.52, 22.66], [3.7, 1.87, 32.88], [3.69, 4.7, 30.93], [3.69, 1.88, 28.96], [3.65, 4.75, 27.0], [3.77, 1.88, 25.25], [3.86, 4.55, 23.03], [6.51, 10.34, 32.88], [6.5, 1.87, 30.93], [6.51, 10.34, 28.96], [6.5, 1.87, 27.16], [6.52, 10.43, 25.25], [6.46, 1.86, 23.15], [9.32, 1.87, 32.88], [9.32, 4.7, 30.93], [9.32, 1.88, 28.96], [9.36, 4.74, 27.0], [9.22, 1.88, 25.22], [9.16, 4.55, 23.01], [0.88, 10.34, 32.88], [0.88, 1.87, 30.93], [0.88, 10.34, 28.96], [0.87, 1.87, 27.01], [0.88, 10.2, 24.98], [0.9, 1.87, 23.35], [3.7, 7.52, 32.88], [3.69, 10.34, 30.93], [3.69, 7.52, 28.96], [3.65, 10.3, 27.01], [3.55, 7.52, 24.99], [3.86, 10.49, 23.04], [9.32, 7.52, 32.88], [9.32, 10.34, 30.93], [9.32, 7.52, 28.96], [9.37, 10.3, 27.0], [9.47, 7.51, 24.97], [9.16, 10.48, 23.02]], "relaxed_positions_A": [[0.94, 11.29, 7.44], [2.81, 1.88, 7.95], [0.94, 11.29, 10.13], [2.81, 1.88, 10.73], [0.94, 1.88, 12.3], [2.81, 0.0, 12.97], [0.94, 1.88, 15.05], [2.81, 0.0, 15.72], [0.94, 0.02, 17.33], [2.82, 1.88, 18.0], [0.94, 0.02, 20.12], [2.89, 1.88, 20.96], [0.94, 3.76, 7.44], [2.81, 5.64, 7.95], [0.94, 3.76, 10.13], [2.81, 5.65, 10.73], [0.94, 5.64, 12.3], [2.81, 3.76, 12.97], [0.94, 5.64, 15.05], [2.81, 3.76, 15.72], [0.94, 3.75, 17.33], [2.81, 5.65, 17.91], [0.94, 3.75, 20.12], [2.77, 5.68, 20.62], [0.94, 7.52, 7.44], [2.81, 9.41, 7.95], [0.94, 7.53, 10.13], [2.81, 9.41, 10.73], [0.94, 9.41, 12.3], [2.81, 7.53, 12.97], [0.94, 9.41, 15.05], [2.81, 7.53, 15.72], [0.94, 7.53, 17.19], [2.81, 9.41, 17.91], [0.94, 7.53, 19.8], [2.77, 9.37, 20.62], [4.69, 11.29, 7.44], [6.56, 1.88, 7.95], [4.69, 11.29, 10.13], [6.56, 1.88, 10.73], [4.69, 1.88, 12.3], [6.56, 0.0, 12.97], [4.69, 1.88, 15.05], [6.56, 0.0, 15.72], [4.68, 11.28, 17.27], [6.56, 1.88, 17.85], [4.69, 11.29, 19.97], [6.57, 1.88, 20.47], [4.69, 3.76, 7.44], [6.56, 5.64, 7.95], [4.69, 3.76, 10.13], [6.56, 5.65, 10.73], [4.69, 5.64, 12.3], [6.56, 3.76, 12.97], [4.69, 5.64, 15.05], [6.56, 3.76, 15.72], [4.68, 3.77, 17.27], [6.56, 5.64, 18.0], [4.69, 3.77, 19.97], [6.57, 5.58, 20.93], [4.69, 7.52, 7.44], [6.56, 9.41, 7.95], [4.69, 7.53, 10.13], [6.56, 9.41, 10.73], [4.69, 9.41, 12.3], [6.56, 7.53, 12.97], [4.69, 9.41, 15.05], [6.56, 7.53, 15.72], [4.7, 7.53, 17.33], [6.56, 9.41, 18.0], [4.7, 7.53, 20.13], [6.57, 9.48, 20.95], [8.44, 11.29, 7.44], [10.31, 1.88, 7.95], [8.44, 11.29, 10.13], [10.31, 1.88, 10.73], [8.44, 1.88, 12.3], [10.31, 0.0, 12.97], [8.44, 1.88, 15.05], [10.31, 0.0, 15.72], [8.44, 11.28, 17.27], [10.31, 1.88, 17.99], [8.44, -0.0, 19.97], [10.25, 1.88, 20.9], [8.44, 3.76, 7.44], [10.31, 5.64, 7.95], [8.44, 3.76, 10.13], [10.31, 5.65, 10.73], [8.44, 5.64, 12.3], [10.31, 3.76, 12.97], [8.44, 5.64, 15.05], [10.31, 3.76, 15.72], [8.44, 3.77, 17.27], [10.32, 5.65, 17.91], [8.44, 3.77, 19.96], [10.36, 5.68, 20.63], [8.44, 7.52, 7.44], [10.31, 9.41, 7.95], [8.44, 7.53, 10.13], [10.31, 9.41, 10.73], [8.44, 9.41, 12.3], [10.31, 7.53, 12.97], [8.44, 9.41, 15.05], [10.31, 7.53, 15.72], [8.43, 7.53, 17.33], [10.32, 9.41, 17.91], [8.43, 7.53, 20.14], [10.36, 9.37, 20.63], [6.5, 4.68, 32.93], [6.5, 7.51, 30.98], [6.5, 4.69, 29.01], [6.5, 7.51, 26.97], [6.5, 4.63, 25.28], [6.5, 7.51, 23.36], [0.88, 4.68, 32.93], [0.87, 7.51, 30.98], [0.87, 4.69, 29.01], [0.87, 7.51, 27.14], [0.87, 4.85, 25.07], [0.91, 7.52, 22.58], [3.69, 1.86, 32.93], [3.69, 4.69, 30.98], [3.69, 1.87, 29.01], [3.66, 4.71, 27.07], [3.73, 1.87, 25.27], [3.81, 4.6, 23.14], [6.5, 10.33, 32.93], [6.5, 1.86, 30.98], [6.5, 10.33, 29.01], [6.5, 1.87, 27.1], [6.5, 10.39, 25.28], [6.47, 1.85, 23.27], [9.32, 1.86, 32.93], [9.31, 4.69, 30.98], [9.31, 1.87, 29.01], [9.34, 4.72, 27.07], [9.25, 1.87, 25.25], [9.18, 4.61, 23.1], [0.88, 10.33, 32.93], [0.87, 1.86, 30.98], [0.87, 10.33, 29.01], [0.87, 1.87, 26.98], [0.87, 10.18, 25.07], [0.88, 1.87, 23.33], [3.69, 7.51, 32.93], [3.69, 10.33, 30.98], [3.69, 7.51, 29.01], [3.66, 10.31, 27.07], [3.54, 7.51, 25.1], [3.82, 10.42, 23.15], [9.32, 7.51, 32.93], [9.31, 10.33, 30.98], [9.31, 7.51, 29.01], [9.34, 10.3, 27.07], [9.48, 7.51, 25.08], [9.18, 10.4, 23.12]], "largest_force_eV_per_A": 0.032}, "run_times": ["structure search with the learned potential PET-MAD and D3 (156 atoms): 185 s on 16 vCPUs (AMD EPYC).", "r²SCAN+rVV10 relaxation of a slab in our DFT code, 3 runs (108 to 156 atoms): 81 to 939 s each on 16 vCPUs (Intel Xeon).", "r²SCAN+rVV10 single point of a slab in our DFT code, 2 runs (156 atoms): 273 to 412 s each on 60 vCPUs (Intel Xeon).", "r²SCAN+rVV10 single point of a slab in our DFT code (108 atoms): 65 s on 16 vCPUs (Intel Xeon).", "r²SCAN+rVV10 relaxation of a slab in our DFT code, 2 runs (48 atoms): 261 to 449 s each on 16 vCPUs (Intel Xeon).", "r²SCAN+rVV10 single point of a slab in our DFT code, 2 runs (48 atoms): 381 to 426 s each on 16 vCPUs (Intel Xeon)."]}